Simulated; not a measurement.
{"formula": "CsPaI6", "space_group": "R-3m", "property": "electric field gradients and quadrupole couplings", "method": {"name": "r²SCAN+rVV10", "program": "dft", "known_error": "In our tests on 74 crystals, 83 quadrupole couplings of various elements lay typically 10% from the measured ones, and within 25% four times in five, though small ones can be far off."}, "notes": ["The gradients are for atoms at rest. Vzz is the tensor's principal value of largest size. A coupling is the size of eQVzz/h, for the isotope's tabulated quadrupole moment Q (Stone, IAEA, INDC(NDS)-0833, 2021). The gradients are calculated with harder PAW data than usual, which can change the gradients at elements other than Pa by about a tenth.", "Spin–orbit coupling is left out, which can move the gradients at and beside Pa and I. In our tests it moved some heavy elements' by next to nothing, and Bi's in Bi₂Se₃ by over half.", "The remaining notes are on the crystal's structure and ground state.", "Few compounds of Pa have been made, so a missing competing phase is likelier than usual.", "Where empty 5f levels set the gap, that in r²SCAN+rVV10 can be far narrower than a hybrid functional's, and we haven't tested it against measurement.", "With spin–orbit coupling a gap in r²SCAN+rVV10 is usually too narrow, so it needn't be nearer the real one than the gap without."], "structure": {"cell": {"a": 11.3, "c": 10.281}, "sites": [["Cs", "3a", 0, 0, 0], ["Pa", "3b", 0, 0, 0.5], ["I", "18h", 0.1224, 0.8776, 0.6647]], "relaxed_in": "r²SCAN+rVV10", "starting_structure": "a calculated one from the Alexandria database"}, "values": {"sites": {"Cs": {"Vzz_1e21_V_per_m2": -0.49, "asymmetry": 0.01, "isotope": "133Cs", "quadrupole_coupling_size_MHz": 0.041, "highest_NQR_line_MHz": 0.009}, "Pa": {"Vzz_1e21_V_per_m2": 4.85, "asymmetry": 0.0, "Vzz_axis": "along c"}, "I": {"Vzz_1e21_V_per_m2": 13.7, "asymmetry": 0.47, "isotope": "127I", "quadrupole_coupling_size_MHz": 229, "highest_NQR_line_MHz": 65.9}}}, "ground_state": {"method": "r²SCAN+rVV10", "program": "dft", "energy_above_hull_meV_per_atom": 0, "magnetic_order": "none"}, "notes_on_the_results": {"notes": ["The remaining notes are on the crystal's structure and ground state.", "The crystal's relaxation began in space group C2/m with 8 atoms in the primitive cell, and ended within 0.03 Å of the higher symmetry of space group R-3m."]}, "run_times": {"this_property": ["r²SCAN+rVV10 single point with electric field gradients (8 atoms, 96 k-points, 800 eV cutoff): 43 s on 16 vCPUs (AMD EPYC)."]}}